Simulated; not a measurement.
{"formula": "VCr3Ga2C2", "space_group": "P3m1", "property": "orbital make-up of the electronic states", "method": {"name": "r²SCAN, with Löwdin's projections of the states", "program": "our DFT code", "known_error": "In our tests on 61 crystals, our DFT code and VASP agreed within 0.05 eV on a centre and 1 point on a share nine times in ten, but another choice of orbitals often changes a share by 10 to 60% of itself, and typically moves a centre by 0.1 eV, or by 0.3 for an early metal's d and 0.7 for a metal's p."}, "notes": ["Our DFT code projects the states on free atoms' orbitals, made orthogonal by Löwdin's method, and our own script averages over energy, so counts and shares are approximate.", "A shell's centre is the mean energy of the middle 80% of its filled states, over all its element's atoms, and its marks are the means around their 10% and 90% points. Its count includes its share of the bonds, so a formally empty shell has one too.", "Energies are from the Fermi level, and states are counted down to −17 eV. A shell may have gaps between its marks, so its centre is a mean and needn't be a level. Weight in a distant band can pull a mark far out, and the centre too.", "Densities of states are of both spins, and are converged to about 5%, except beside narrow peaks and in dips. Those at the Fermi level are averaged over about 0.1 eV, so beside a steep edge they take in its tail.", "The rest of the states lies in shells that aren't named, such as most elements' outer s, or in no orbital, as between the atoms. Most metals' empty p shells aren't projected on, so their neighbours' counts and shares take in part of that weight.", "The remaining notes are on the crystal's structure and ground state.", "r²SCAN puts the magnetic metals Cr, Fe and Co too low in energy beside many of their compounds, so one that has been made can seem unstable, most of all where that element is among its competing phases.", "r²SCAN can give a metal moments that are too large, or that the real one lacks, and can choose the wrong order."], "caution": "The crystal's structure or ground state is in some doubt; see the notes after the results.", "values": {"filled_shells": {"V 3d": {"electrons_per_atom": 3.9, "centre_eV": -2.69, "lower_mark_eV": -6.7, "upper_mark_eV": -0.4}, "Cr 3d": {"electrons_per_atom": 5.1, "centre_eV": -2.67, "lower_mark_eV": -6.5, "upper_mark_eV": -0.5}, "Ga 4s": {"electrons_per_atom": 1.1, "centre_eV": -6.77, "lower_mark_eV": -9.9, "upper_mark_eV": -3.2}, "Ga 4p": {"electrons_per_atom": 2.2, "centre_eV": -3.77, "lower_mark_eV": null, "upper_mark_eV": -1.4}, "C 2p": {"electrons_per_atom": 3.2, "centre_eV": -4.87, "lower_mark_eV": -6.5, "upper_mark_eV": -3.0}}, "states_at_the_fermi_level_per_eV_per_atom": 0.58, "mean_states_per_eV_per_atom_in_ranges_from_the_fermi_level": {"−1.5 to 0 eV": 0.57, "−0.3 to 0 eV": 0.52, "0 to 0.3 eV": 0.63, "0 to 1.5 eV": 0.75}, "shares_at_the_fermi_level_percent": {"Cr 3d": 63, "V 3d": 24, "Ga 4p": 5, "C 2p": 4, "Ga 4s": 1, "the rest": 2}, "states_at_the_fermi_level_per_eV_per_atom_of_its_element": {"V 3d": 1.11, "Cr 3d": 0.98, "Ga 4s": 0.035, "Ga 4p": 0.12, "C 2p": 0.097}}, "structure": {"cell": {"a": 2.893, "c": 12.664}, "sites": [["V", "1a", 0, 0, 0], ["Cr", "1a", 0, 0, 0.3283], ["Cr", "1b", "1/3", "2/3", 0.4994], ["Cr", "1b", "1/3", "2/3", 0.8257], ["Ga", "1a", 0, 0, 0.6619], ["Ga", "1b", "1/3", "2/3", 0.166], ["C", "1c", "2/3", "1/3", 0.4133], ["C", "1c", "2/3", "1/3", 0.9123]], "relaxed_in": "r²SCAN", "starting_structure": "a calculated one, made by putting other elements into a structure from the Materials Project or the Crystallography Open Database and relaxing it with the learned potential PET-OMat"}, "ground_state": {"method": "r²SCAN", "program": "our DFT code", "energy_above_hull_meV_per_atom": 24, "magnetic_order": "antiferromagnetic"}, "notes_on_the_results": {"notes": ["Part of Ga 4p lies far down, among the s bands, which pull its lower mark down to −8.5 eV, so that isn't given as a value.", "Within 1.5 eV of the Fermi level the density of states, per eV and atom and averaged over about 0.1 eV, is highest (0.93) at +1.35 eV. Within 1.5 eV of the Fermi level it is lowest (0.43) at the lower end of that range.", "The remaining notes are on the crystal's structure and ground state.", "In its magnetic order, a distortion strains the crystal by up to 0.5% and shifts atoms by up to 0.04 Å, which is averaged out in the structure that is given."]}, "run_times": {"this_property": ["Our DFT code, r²SCAN single point with density of states (16 atoms, 1,008 k-points, 6,877-point k-mesh for the density of states, spin-polarised): 7.0 min on 16 vCPUs (AMD EPYC)."]}}